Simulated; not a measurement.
{"series": "F, at the dangling bond that H184 leaves in a stack of Si₃N₄ on the polar faces of Al₀.₂₅Ga₀.₇₅N, and in stacks of the same bonding, by the channel's share of Al", "what_changes": "the channel's share of Al", "about": "These values are gathered from the members' own records, and the series may have further members that aren't given here. A pair of members is compared in the methods that have both. The methods disagree on it if two put it in opposite orders, each by more than any stated margin, and it's otherwise too close to tell if one is within that margin. Signs are counted likewise. A percentage is null where the mean size is within the margin. Agreement between methods doesn't show that they're right.", "quantities": [{"quantity": "the binding energy against the free atoms or radicals, in eV, with the Fermi level at mid-gap in the material that each member names", "methods_and_checks": [{"for": ["0%: a dangling bond on N, backed by two Si, with GaN"], "about": "Plane-wave PAW DFT, with waves that fade out about a cutoff of 510 eV and end at 561, the one k-point (¼, ¼, ¼) and 0.01 eV of Gaussian smearing. The meta-GGA r²SCAN and the screened hybrid HSE06 each relaxed all the atoms, at a fixed lattice. The learned potential PET-MAD proposed the forms. Each defect is in its lowest held charge, and a group such as OH is whole unless a note says otherwise. A layer's band edges are calculated apart, in the same functional on a k-mesh, and lined up by the potential at its inner atoms. They are the bulk material's, and lack a thin layer's confinement, though a monolayer's are those of the lone sheet. A crystal's have r²SCAN's shift from spin–orbit coupling, which nothing else has, and a glass's lie in the tails of its bands. Against 10 measured activation energies of H₂'s reaction with dangling bonds and of the H's loss, with zero-point terms, HSE06 was 0.35 eV off on average (16% of their size). That missed our marks, but beat predicting no change between like cases. The others' mean misses were: HISS 0.36 eV (17%), r²SCAN 0.39 eV (18%). At the Si and Ge of a channel, its barriers counted from H₂ in the gas were on average 0.33 eV too low (21%), and its energies to free an H atom 0.48 eV too high (18%). Some of the measured barriers count from H₂ dissolved in the oxide, which could move that first error by 0.1 eV (6%) either way. Those are all in Si, SiGe, SiC or SiO₂, and no other material's, passivant's or step's energy was checked. r²SCAN's anharmonic X–H stretches were on average 2.6% from 12 measured ones, some of them on free surfaces. That failed our check, as it did no better between like cases than predicting no change. Against 10 measured levels of dangling bonds at Si and SiC under SiO₂, HSE06 was 0.58 eV off on average (28% of the gap). That failed our check, as it did no better between like cases than predicting no change. On Si its +1/0 levels were on average 0.31 eV too low (28%), and its 0/−1 levels 0.13 eV too high (12%). On SiC those of a C adatom over a second-layer C, which may not be the measured centre, were 2.01 eV too high (62%). On the hollow site, which was tried afterwards, its +1/0 level was 0.43 eV too low (13%), and its 0/−1 level 0.92 eV too high (28%). Against 46 measured levels of main-group defects in bulk crystals, placed in the middle of such stacks' channels, HSE06 gave a value for 43, and was 0.13 eV off on average (7% of the gap). That missed our marks, but beat predicting no change between like cases. Against 24 measured levels of transition metals placed likewise, HSE06 was 0.18 eV off on average (13% of the gap). That passed our check. Against 9 measured levels in insulators, which are less surely assigned, HSE06 gave a value for 7, and was 0.54 eV off on average (8% of the insulator's calculated gap), mostly too low. That missed our marks, but beat predicting no change between like cases. Against 36 measured valence offsets at insulators, HSE06 was 0.73 eV off on average (36% of their size), mostly too low. That missed our marks, but beat predicting no change between like cases. HSE06's isotropic hyperfine couplings were a median of 22% from 9 measured ones. That missed our marks, but beat predicting no change between like cases. For Si₃N₄ on the polar faces of GaN, the HSE06 barrier for holes from amorphous Si₃N₄ into GaN, at its (0001) face, is 0.10 eV (23%) over the median of 4 laboratories' measurements, which span 1.6 eV. For Si₃N₄ on the polar faces of GaN, the HSE06 barrier for holes from GaN into amorphous Si₃N₄, at its (000-1) face, is 0.51 eV (11% of the latter layer's calculated gap) under the median of 2 laboratories' measurements. At the nitride's K centre (a dangling bond on Si with three N behind it), HSE06 had the neutral's spin on that Si, as measured, at 6 of 6 sites, and the measured negative U at 2 of 6 sites (with no value at 1). The mean of its two levels was 1.22 eV too low (27% of the gap). This is no independent check. "}, {"for": ["25%: a dangling bond on N, backed by two Si, with Al₀.₂₅Ga₀.₇₅N"], "about": "Plane-wave PAW DFT, with waves that fade out about a cutoff of 510 eV and end at 561, the one k-point (¼, ¼, ¼) and 0.01 eV of Gaussian smearing. The meta-GGA r²SCAN and the screened hybrid HSE06 each relaxed all the atoms, at a fixed lattice. The learned potential PET-MAD proposed the forms. Each defect is in its lowest held charge, and a group such as OH is whole unless a note says otherwise. A layer's band edges are calculated apart, in the same functional on a k-mesh, and lined up by the potential at its inner atoms. They are the bulk material's, and lack a thin layer's confinement, though a monolayer's are those of the lone sheet. A crystal's have r²SCAN's shift from spin–orbit coupling, which nothing else has, and a glass's lie in the tails of its bands. Against 10 measured activation energies of H₂'s reaction with dangling bonds and of the H's loss, with zero-point terms, HSE06 was 0.35 eV off on average (16% of their size). That missed our marks, but beat predicting no change between like cases. The others' mean misses were: HISS 0.36 eV (17%), r²SCAN 0.39 eV (18%). At the Si and Ge of a channel, its barriers counted from H₂ in the gas were on average 0.33 eV too low (21%), and its energies to free an H atom 0.48 eV too high (18%). Some of the measured barriers count from H₂ dissolved in the oxide, which could move that first error by 0.1 eV (6%) either way. Those are all in Si, SiGe, SiC or SiO₂, and no other material's, passivant's or step's energy was checked. r²SCAN's anharmonic X–H stretches were on average 2.6% from 12 measured ones, some of them on free surfaces. That failed our check, as it did no better between like cases than predicting no change. Against 10 measured levels of dangling bonds at Si and SiC under SiO₂, HSE06 was 0.58 eV off on average (28% of the gap). That failed our check, as it did no better between like cases than predicting no change. On Si its +1/0 levels were on average 0.31 eV too low (28%), and its 0/−1 levels 0.13 eV too high (12%). On SiC those of a C adatom over a second-layer C, which may not be the measured centre, were 2.01 eV too high (62%). On the hollow site, which was tried afterwards, its +1/0 level was 0.43 eV too low (13%), and its 0/−1 level 0.92 eV too high (28%). Against 46 measured levels of main-group defects in bulk crystals, placed in the middle of such stacks' channels, HSE06 gave a value for 43, and was 0.13 eV off on average (7% of the gap). That missed our marks, but beat predicting no change between like cases. Against 24 measured levels of transition metals placed likewise, HSE06 was 0.18 eV off on average (13% of the gap). That passed our check. Against 9 measured levels in insulators, which are less surely assigned, HSE06 gave a value for 7, and was 0.54 eV off on average (8% of the insulator's calculated gap), mostly too low. That missed our marks, but beat predicting no change between like cases. Against 36 measured valence offsets at insulators, HSE06 was 0.73 eV off on average (36% of their size), mostly too low. That missed our marks, but beat predicting no change between like cases. HSE06's isotropic hyperfine couplings were a median of 22% from 9 measured ones. That missed our marks, but beat predicting no change between like cases. For Si₃N₄ on the polar faces of Al₀.₂₅Ga₀.₇₅N, the HSE06 barrier for holes from Al₀.₂₅Ga₀.₇₅N into amorphous Si₃N₄, at its (0001) face, is 0.83 eV (19% of the latter layer's calculated gap) under one laboratory's measurement. For Si₃N₄ on the polar faces of Al₀.₂₅Ga₀.₇₅N, the HSE06 barrier for electrons from Al₀.₂₅Ga₀.₇₅N into amorphous Si₃N₄, at its (0001) face, is 0.70 eV (94%) over one laboratory's measurement. At the nitride's K centre (a dangling bond on Si with three N behind it), HSE06 had the neutral's spin on that Si, as measured, at 6 of 6 sites, and the measured negative U at 2 of 6 sites (with no value at 1). The mean of its two levels was 1.22 eV too low (27% of the gap). This is no independent check. "}], "members": [{"member": "0%: a dangling bond on N, backed by two Si, with GaN", "note": "At mid-gap HSE06 has the charge −1 when bare, and −1 with the passivant. The stack was built round an H atom at this site, so a larger passivant may have less room than one that was there as the insulator grew. In HSE06's charge −1 the passivant has left the defect's own atoms, and bonds to Si221. In HSE06's charge −2 the passivant has left the defect's own atoms, and bonds to Si221. With the passivant: In HSE06's charge −1 and −2 every held start rebonded, so that the defect left the site at which it was made, or spread into the glass. A level to a charge that stayed includes that rearrangement, which needn't be undone when the carrier returns. With the passivant: In r²SCAN charge 0 lies 1.05 eV lower, by its relaxation alone, once the defect has moved to a site nearby, which isn't counted here. ", "HSE06": 3.19, "HISS": 3.3, "r²SCAN": 3.49}, {"member": "25%: a dangling bond on N, backed by two Si, with Al₀.₂₅Ga₀.₇₅N", "note": "At mid-gap HSE06 has the charge −1 when bare, and −2 with the passivant. The stack was built round an H atom at this site, so a larger passivant may have less room than one that was there as the insulator grew. In HSE06's charge −2 the passivant has left the defect's own atoms, and bonds to Si223. With the passivant: In HSE06's charge −2 every held start rebonded, so that the defect left the site at which it was made, or spread into the glass. A level to a charge that stayed includes that rearrangement, which needn't be undone when the carrier returns. With the passivant: In r²SCAN charge 0 lies 0.41 eV lower, by its relaxation alone, once the defect has moved to a site nearby, which isn't counted here. With the passivant: In r²SCAN charge −1 lies 2.66 eV lower, by its relaxation alone, once the defect has moved to a site nearby, which isn't counted here. ", "HSE06": 2.28, "HISS": 2.4, "r²SCAN": 2.72}], "agreement": {"margin": 0.05, "all methods": {"on_each_member's_sign": {"agree": 2, "disagree": 0}, "on_each_pair's_order": {"agree": 1, "disagree": 0}}, "HISS against HSE06": {"on_each_member's_sign": {"agree": 2, "disagree": 0}, "on_each_pair's_order": {"agree": 1, "disagree": 0}, "mean_difference": 0.115, "mean_absolute_difference_as_percent_of_the_mean_size": 4.2, "mean_absolute_difference_in_changes_between_members_as_percent_of_their_mean_size": 1.1}, "r²SCAN against HSE06": {"on_each_member's_sign": {"agree": 2, "disagree": 0}, "on_each_pair's_order": {"agree": 1, "disagree": 0}, "mean_difference": 0.37, "mean_absolute_difference_as_percent_of_the_mean_size": 13.5, "mean_absolute_difference_in_changes_between_members_as_percent_of_their_mean_size": 15.4}}}, {"quantity": "the energy that passivation takes up, in eV, with atoms exchanged with their elements and the Fermi level at mid-gap in the material that each member names", "methods_and_checks": [{"for": ["0%: a dangling bond on N, backed by two Si, with GaN"], "about": "Plane-wave PAW DFT, with waves that fade out about a cutoff of 510 eV and end at 561, the one k-point (¼, ¼, ¼) and 0.01 eV of Gaussian smearing. The meta-GGA r²SCAN and the screened hybrid HSE06 each relaxed all the atoms, at a fixed lattice. The learned potential PET-MAD proposed the forms. Each defect is in its lowest held charge, and a group such as OH is whole unless a note says otherwise. A layer's band edges are calculated apart, in the same functional on a k-mesh, and lined up by the potential at its inner atoms. They are the bulk material's, and lack a thin layer's confinement, though a monolayer's are those of the lone sheet. A crystal's have r²SCAN's shift from spin–orbit coupling, which nothing else has, and a glass's lie in the tails of its bands. Against 10 measured activation energies of H₂'s reaction with dangling bonds and of the H's loss, with zero-point terms, HSE06 was 0.35 eV off on average (16% of their size). That missed our marks, but beat predicting no change between like cases. The others' mean misses were: HISS 0.36 eV (17%), r²SCAN 0.39 eV (18%). At the Si and Ge of a channel, its barriers counted from H₂ in the gas were on average 0.33 eV too low (21%), and its energies to free an H atom 0.48 eV too high (18%). Some of the measured barriers count from H₂ dissolved in the oxide, which could move that first error by 0.1 eV (6%) either way. Those are all in Si, SiGe, SiC or SiO₂, and no other material's, passivant's or step's energy was checked. r²SCAN's anharmonic X–H stretches were on average 2.6% from 12 measured ones, some of them on free surfaces. That failed our check, as it did no better between like cases than predicting no change. Against 10 measured levels of dangling bonds at Si and SiC under SiO₂, HSE06 was 0.58 eV off on average (28% of the gap). That failed our check, as it did no better between like cases than predicting no change. On Si its +1/0 levels were on average 0.31 eV too low (28%), and its 0/−1 levels 0.13 eV too high (12%). On SiC those of a C adatom over a second-layer C, which may not be the measured centre, were 2.01 eV too high (62%). On the hollow site, which was tried afterwards, its +1/0 level was 0.43 eV too low (13%), and its 0/−1 level 0.92 eV too high (28%). Against 46 measured levels of main-group defects in bulk crystals, placed in the middle of such stacks' channels, HSE06 gave a value for 43, and was 0.13 eV off on average (7% of the gap). That missed our marks, but beat predicting no change between like cases. Against 24 measured levels of transition metals placed likewise, HSE06 was 0.18 eV off on average (13% of the gap). That passed our check. Against 9 measured levels in insulators, which are less surely assigned, HSE06 gave a value for 7, and was 0.54 eV off on average (8% of the insulator's calculated gap), mostly too low. That missed our marks, but beat predicting no change between like cases. Against 36 measured valence offsets at insulators, HSE06 was 0.73 eV off on average (36% of their size), mostly too low. That missed our marks, but beat predicting no change between like cases. HSE06's isotropic hyperfine couplings were a median of 22% from 9 measured ones. That missed our marks, but beat predicting no change between like cases. For Si₃N₄ on the polar faces of GaN, the HSE06 barrier for holes from amorphous Si₃N₄ into GaN, at its (0001) face, is 0.10 eV (23%) over the median of 4 laboratories' measurements, which span 1.6 eV. For Si₃N₄ on the polar faces of GaN, the HSE06 barrier for holes from GaN into amorphous Si₃N₄, at its (000-1) face, is 0.51 eV (11% of the latter layer's calculated gap) under the median of 2 laboratories' measurements. At the nitride's K centre (a dangling bond on Si with three N behind it), HSE06 had the neutral's spin on that Si, as measured, at 6 of 6 sites, and the measured negative U at 2 of 6 sites (with no value at 1). The mean of its two levels was 1.22 eV too low (27% of the gap). This is no independent check. "}, {"for": ["25%: a dangling bond on N, backed by two Si, with Al₀.₂₅Ga₀.₇₅N"], "about": "Plane-wave PAW DFT, with waves that fade out about a cutoff of 510 eV and end at 561, the one k-point (¼, ¼, ¼) and 0.01 eV of Gaussian smearing. The meta-GGA r²SCAN and the screened hybrid HSE06 each relaxed all the atoms, at a fixed lattice. The learned potential PET-MAD proposed the forms. Each defect is in its lowest held charge, and a group such as OH is whole unless a note says otherwise. A layer's band edges are calculated apart, in the same functional on a k-mesh, and lined up by the potential at its inner atoms. They are the bulk material's, and lack a thin layer's confinement, though a monolayer's are those of the lone sheet. A crystal's have r²SCAN's shift from spin–orbit coupling, which nothing else has, and a glass's lie in the tails of its bands. Against 10 measured activation energies of H₂'s reaction with dangling bonds and of the H's loss, with zero-point terms, HSE06 was 0.35 eV off on average (16% of their size). That missed our marks, but beat predicting no change between like cases. The others' mean misses were: HISS 0.36 eV (17%), r²SCAN 0.39 eV (18%). At the Si and Ge of a channel, its barriers counted from H₂ in the gas were on average 0.33 eV too low (21%), and its energies to free an H atom 0.48 eV too high (18%). Some of the measured barriers count from H₂ dissolved in the oxide, which could move that first error by 0.1 eV (6%) either way. Those are all in Si, SiGe, SiC or SiO₂, and no other material's, passivant's or step's energy was checked. r²SCAN's anharmonic X–H stretches were on average 2.6% from 12 measured ones, some of them on free surfaces. That failed our check, as it did no better between like cases than predicting no change. Against 10 measured levels of dangling bonds at Si and SiC under SiO₂, HSE06 was 0.58 eV off on average (28% of the gap). That failed our check, as it did no better between like cases than predicting no change. On Si its +1/0 levels were on average 0.31 eV too low (28%), and its 0/−1 levels 0.13 eV too high (12%). On SiC those of a C adatom over a second-layer C, which may not be the measured centre, were 2.01 eV too high (62%). On the hollow site, which was tried afterwards, its +1/0 level was 0.43 eV too low (13%), and its 0/−1 level 0.92 eV too high (28%). Against 46 measured levels of main-group defects in bulk crystals, placed in the middle of such stacks' channels, HSE06 gave a value for 43, and was 0.13 eV off on average (7% of the gap). That missed our marks, but beat predicting no change between like cases. Against 24 measured levels of transition metals placed likewise, HSE06 was 0.18 eV off on average (13% of the gap). That passed our check. Against 9 measured levels in insulators, which are less surely assigned, HSE06 gave a value for 7, and was 0.54 eV off on average (8% of the insulator's calculated gap), mostly too low. That missed our marks, but beat predicting no change between like cases. Against 36 measured valence offsets at insulators, HSE06 was 0.73 eV off on average (36% of their size), mostly too low. That missed our marks, but beat predicting no change between like cases. HSE06's isotropic hyperfine couplings were a median of 22% from 9 measured ones. That missed our marks, but beat predicting no change between like cases. For Si₃N₄ on the polar faces of Al₀.₂₅Ga₀.₇₅N, the HSE06 barrier for holes from Al₀.₂₅Ga₀.₇₅N into amorphous Si₃N₄, at its (0001) face, is 0.83 eV (19% of the latter layer's calculated gap) under one laboratory's measurement. For Si₃N₄ on the polar faces of Al₀.₂₅Ga₀.₇₅N, the HSE06 barrier for electrons from Al₀.₂₅Ga₀.₇₅N into amorphous Si₃N₄, at its (0001) face, is 0.70 eV (94%) over one laboratory's measurement. At the nitride's K centre (a dangling bond on Si with three N behind it), HSE06 had the neutral's spin on that Si, as measured, at 6 of 6 sites, and the measured negative U at 2 of 6 sites (with no value at 1). The mean of its two levels was 1.22 eV too low (27% of the gap). This is no independent check. "}], "members": [{"member": "0%: a dangling bond on N, backed by two Si, with GaN", "note": "At mid-gap HSE06 has the charge −1 when bare, and −1 with the passivant. The stack was built round an H atom at this site, so a larger passivant may have less room than one that was there as the insulator grew. In HSE06's charge −1 the passivant has left the defect's own atoms, and bonds to Si221. In HSE06's charge −2 the passivant has left the defect's own atoms, and bonds to Si221. With the passivant: In HSE06's charge −1 and −2 every held start rebonded, so that the defect left the site at which it was made, or spread into the glass. A level to a charge that stayed includes that rearrangement, which needn't be undone when the carrier returns. With the passivant: In r²SCAN charge 0 lies 1.05 eV lower, by its relaxation alone, once the defect has moved to a site nearby, which isn't counted here. ", "HSE06": -2.41, "HISS": -2.65, "r²SCAN": -2.64}, {"member": "25%: a dangling bond on N, backed by two Si, with Al₀.₂₅Ga₀.₇₅N", "note": "At mid-gap HSE06 has the charge −1 when bare, and −2 with the passivant. The stack was built round an H atom at this site, so a larger passivant may have less room than one that was there as the insulator grew. In HSE06's charge −2 the passivant has left the defect's own atoms, and bonds to Si223. With the passivant: In HSE06's charge −2 every held start rebonded, so that the defect left the site at which it was made, or spread into the glass. A level to a charge that stayed includes that rearrangement, which needn't be undone when the carrier returns. With the passivant: In r²SCAN charge 0 lies 0.41 eV lower, by its relaxation alone, once the defect has moved to a site nearby, which isn't counted here. With the passivant: In r²SCAN charge −1 lies 2.66 eV lower, by its relaxation alone, once the defect has moved to a site nearby, which isn't counted here. ", "HSE06": -1.5, "HISS": -1.75, "r²SCAN": -1.87}], "agreement": {"margin": 0.05, "all methods": {"on_each_member's_sign": {"agree": 2, "disagree": 0}, "on_each_pair's_order": {"agree": 1, "disagree": 0}}, "HISS against HSE06": {"on_each_member's_sign": {"agree": 2, "disagree": 0}, "on_each_pair's_order": {"agree": 1, "disagree": 0}, "mean_difference": -0.245, "mean_absolute_difference_as_percent_of_the_mean_size": 12.5, "mean_absolute_difference_in_changes_between_members_as_percent_of_their_mean_size": 1.1}, "r²SCAN against HSE06": {"on_each_member's_sign": {"agree": 2, "disagree": 0}, "on_each_pair's_order": {"agree": 1, "disagree": 0}, "mean_difference": -0.3, "mean_absolute_difference_as_percent_of_the_mean_size": 15.3, "mean_absolute_difference_in_changes_between_members_as_percent_of_their_mean_size": 15.4}}}]}